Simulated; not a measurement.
{"formula": "Cr2V2OF6", "space_group": "Fd-3m", "property": "Bader charges", "method": {"name": "r²SCAN+U (U = 1 eV on Cr and 1 eV on V), with Bader's analysis of the density", "program": "our DFT code", "known_error": "In our tests on over 100 crystals, our DFT code's and VASP's mean charges of an element differed by 0.01 e in the median, and by about 0.3 e at most, in perchlorates, where our DFT code's match a calculation with all the electrons."}, "notes": ["A Bader charge is not an oxidation state: in a salt it's usually smaller, and in an alloy it also counts how the atoms share the space.", "Our own script averages the atoms' charges, and gives any maximum of the density on a bond between two like atoms of a non-metal or metalloid to those atoms.", "The remaining notes are on the crystal's structure and ground state.", "In our tests on five chlorides and bromides, the gap in r²SCAN with a U was up to 1.5 eV too narrow. We have tested no fluoride, whose gap may be several eV too narrow.", "r²SCAN+U can choose the wrong magnetic order, or give one to a crystal that really has none."], "caution": "The crystal's structure or ground state is in some doubt; see the notes after the results.", "values": {"mean_charges_e": {"Cr": 1.55, "V": 1.61, "O": -1.36, "F": -0.83}, "mean_basin_volumes_Å3": {"Cr": 11.1, "V": 10.3, "O": 15.6, "F": 12.0}}, "structure": {"origin_choice": 2, "cell": {"a": 10.138}, "sites": [["Cr", "16c", 0, 0, 0], ["V", "16d", 0.5, 0.5, 0.5], ["O", "8a", 0.125, 0.125, 0.125], ["F", "48f", 0.406, 0.125, 0.125]], "relaxed_in": "r²SCAN+U (U = 1 eV on Cr and 1 eV on V)", "starting_structure": "a calculated one from the Open Quantum Materials Database"}, "ground_state": {"method": "r²SCAN+U", "program": "our DFT code", "energy_above_hull_meV_per_atom": 169, "magnetic_order": "ferrimagnetic"}, "notes_on_the_results": {"notes": ["The remaining notes are on the crystal's structure and ground state.", "The lowest calculated mixture of competing phases rests on the fitted energy of Cr, with which that metal's compounds are usually off by 0.1 eV for each of its atoms, and seldom by over 0.3. Alloys and other metal-rich compounds of Cr are left out in r²SCAN+U, and one of them might lower the mixture.", "In its magnetic order, a distortion strains the crystal by up to 0.5% and shifts atoms by up to 0.01 Å, which is averaged out in the structure that is given."]}, "run_times": {"this_property": ["Our DFT code, r²SCAN+U single point with Bader charges (22 atoms, 196 k-points, spin-polarised): 32 s on 16 vCPUs (AMD EPYC)."]}}